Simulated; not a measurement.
{"formula": "V6CoSn", "space_group": "Pm-3", "property": "altermagnetism and spin splitting", "method": {"name": "r²SCAN", "program": "dft", "known_error": "Its classing of a given order agreed with a second analysis for all 137 antiferromagnets in our tests, so it is as sure as the calculated order and structure."}, "notes": ["The values leave out spin–orbit coupling.", "The remaining notes are on the crystal's structure and ground state.", "r²SCAN puts the magnetic metals Cr, Fe and Co too low in energy beside many of their compounds, so one that has been made can seem unstable, most of all where that element is among its competing phases.", "r²SCAN can give a metal moments that are too large, or that the real one lacks, and can choose the wrong order."], "caution": "The crystal's structure or ground state is in some doubt; see the notes after the results.", "values": {"is_altermagnet": false, "largest_spin_moment_within_a_sphere_μB": 1.34}, "structure": {"cell": {"a": 4.796}, "sites": [["V", "6f", 0.2343, 0, 0.5], ["Co", "1a", 0, 0, 0], ["Sn", "1b", 0.5, 0.5, 0.5]], "relaxed_in": "r²SCAN", "starting_structure": "a calculated one from the Open Quantum Materials Database"}, "ground_state": {"method": "r²SCAN", "program": "dft", "energy_above_hull_meV_per_atom": 110, "magnetic_order": "antiferromagnetic"}, "notes_on_the_results": {"notes": ["In the calculated order, spins are opposed in 1/3 of the Co–Co pairs at 4.80 Å and in 2/3 at 6.78 Å. The real crystal's pattern can be another.", "It isn't an altermagnet, since a translation takes one spin's atoms to the other's, which makes the two spins' bands the same at every k-point. None of the orders that were searched is one.", "The remaining notes are on the crystal's structure and ground state.", "In its magnetic order, a distortion strains the crystal by up to 0.5% and shifts atoms by up to 0.01 Å, which is averaged out in the structure that is given."]}}